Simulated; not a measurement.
{"formula": "K3ScSi2O7", "space_group": "P6_3/mmc", "property": "electric field gradients and quadrupole couplings", "method": {"name": "r²SCAN", "program": "dft", "known_error": "In our tests on 74 crystals, 83 quadrupole couplings of various elements lay typically 10% from the measured ones, and within 25% four times in five, though small ones can be far off."}, "notes": ["The gradients are for atoms at rest. Vzz is the tensor's principal value of largest size. A coupling is the size of eQVzz/h, for the isotope's tabulated quadrupole moment Q (Stone, IAEA, INDC(NDS)-0833, 2021). A site's number counts its element's sites in the structure's order.", "The remaining notes are on the crystal's structure and ground state.", "The gap in r²SCAN is typically 20 to 30% too narrow, by our tests."], "structure": {"cell": {"a": 5.617, "c": 13.713}, "sites": [["K", "2b", 0, 0, 0.25], ["K", "4f", "1/3", "2/3", 0.5914], ["Sc", "2a", 0, 0, 0], ["Si", "4f", "1/3", "2/3", 0.1292], ["O", "2c", "1/3", "2/3", 0.25], ["O", "12k", 0.175, 0.35, 0.0922]], "relaxed_in": "r²SCAN", "starting_structure": "a measured one from the Crystallography Open Database"}, "values": {"sites": {"K1": {"Vzz_1e21_V_per_m2": -4.78, "asymmetry": 0.0, "isotope": "39K", "quadrupole_coupling_size_MHz": 6.97, "highest_NQR_line_MHz": 3.48}, "K2": {"Vzz_1e21_V_per_m2": 4.73, "asymmetry": 0.0, "isotope": "39K", "quadrupole_coupling_size_MHz": 6.9, "highest_NQR_line_MHz": 3.45}, "Sc": {"Vzz_1e21_V_per_m2": -0.23, "asymmetry": 0.0, "Vzz_axis": "along c", "isotope": "45Sc", "quadrupole_coupling_size_MHz": 1.2, "highest_NQR_line_MHz": 0.258}, "Si": {"Vzz_1e21_V_per_m2": 2.61, "asymmetry": 0.0}, "O1": {"Vzz_1e21_V_per_m2": 8.84, "asymmetry": 0.0, "isotope": "17O", "quadrupole_coupling_size_MHz": 5.47, "highest_NQR_line_MHz": 1.64}, "O2": {"Vzz_1e21_V_per_m2": 5.07, "asymmetry": 0.09, "isotope": "17O", "quadrupole_coupling_size_MHz": 3.14, "highest_NQR_line_MHz": 0.939}}}, "ground_state": {"method": "r²SCAN", "program": "dft", "energy_above_hull_meV_per_atom": 0, "magnetic_order": "none"}, "run_times": {"this_property": ["r²SCAN single point with electric field gradients (26 atoms, 147 k-points): 12 s on 4 vCPUs (AMD EPYC)."]}}